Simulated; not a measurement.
{"subject": "Diffusion of one Pb adatom on Cu(111)", "series": ["Adatoms on Cu(111), in which the adatom changes", "Pb adatoms on metals' close-packed faces, in which the substrate's metal changes"], "substrate": "The cell has Cu₆₄ and one adatom, in 10.07 × 10.07 Å at 60°, and is 21.7 Å high. It was cut from the fcc crystal (a = 3.561 Å in r²SCAN+rVV10), with close-packed rows along x, and its lowest 32 atoms are held. The clean slab was relaxed in each semilocal method, also from one random shake, which found nothing lower by over 0.02 eV. No other reconstruction was tried, whatever the real face does.", "method": {"r²SCAN+rVV10": "Plane-wave PAW in the DFT code, with a cutoff of 450 eV (the middle of a smooth one), 3 × 3 k-points centred on Γ, Gaussian smearing of 0.15 eV extrapolated to zero, and a dipole correction. Sites and saddles were run without spin, unless a test of each found a lower magnetic state. Each site and saddle is converged to 0.03 eV/Å on DFT's own forces, and each saddle's DFT curvature along its path is negative or nearly zero, unless a doubt says otherwise. Forces had an SCF tolerance of 1e-6 eV an atom, which is looser than the default. Each energy had the default, and the program's search for lower electronic states.", "PBEsol": "Converged in the same way at its own lattice constant (+0.1%), with a cutoff of 420 eV. Its points began at r²SCAN+rVV10's, and it had no search of its own for other sites or paths.", "RPBE": "Converged in the same way at its own lattice constant (+3.2%), with a cutoff of 420 eV. Its points began at r²SCAN+rVV10's, and it had no search of its own for other sites or paths.", "search": "The learned potential PET-MAD-S v1.6.0, corrected to this case's 10 r²SCAN+rVV10 points, proposed the structures. From 6 unlike places it found 2 sites and traced 2 paths between sites, and 4 exchanges with one surface atom, of which DFT followed the lowest if it came within about 0.6 eV of the hops. Every energy here is DFT's, but which sites a saddle joins, and the stability of each point in other directions, rest on that corrected potential. An exchange that DFT didn't follow can still end far below the adatom's lowest site.", "left_out": "The energies have no zero-point or thermal part, and no spin–orbit coupling. The cell is neutral, and the surface has no defects but those named."}, "known_errors": ["Against 87 measured barriers on flat faces, mostly of metals, r²SCAN+rVV10's median error is 26% (0.08 eV), more often too high than too low, which misses our mark of 20%. Between cases that share an adatom or a substrate and differ by over 0.1 eV, it has the right order in 169 of 186 pairs, with a mean error of 47% of the mean difference. The measurements have errors too, and those of different laboratories sometimes differ severalfold. On the 67 that all three have, the median errors are 25% in r²SCAN+rVV10, 26% in PBEsol and 19% in RPBE.", "Against 26 measured adsorption energies of metal atoms, nearly all on metals, r²SCAN+rVV10's median error is 26% (0.53 eV; always guessing the measured median gives 15%), and it binds too strongly in 21. That misses our mark of 10%.", "A harder search from other starts, begun on another potential, was made for 24 random cases of this sort. It changed none of 31 barriers by over 0.03 eV, and 2 more had a value in only one of the searches. Rearranged structures are only met by chance, and it met one over 0.1 eV below the usual search's lowest in 1 of those cases. In one its lowest site was 1.6 eV (20%) higher.", "In 15 random cases on flat metals, two more layers with a finer k-mesh and more vacuum changed barriers by a mean of 0.01 eV (2% of their mean size) and at most 0.03 eV, and adsorption energies by a mean of 0.04 eV (1% or less of their mean size) and at most 0.14 eV. In 1 case the larger cell gave no barrier. In one more the two cells' lowest sites were unlike structures, 2.8 eV apart.", "In 11 random cases on flat metals, a wider cell changed barriers by a mean of 0.01 eV (3% of their mean size) and at most 0.07 eV, and adsorption energies by a mean of 0.04 eV (1% of their mean size) and at most 0.11 eV. In one more the two cells' lowest sites were unlike structures, 1.1 eV apart."], "meanings": "An adsorption energy is from the clean slab and the free atom, and is negative where the atom binds. A barrier for hopping is the highest saddle on the lowest route that was found from the adatom's lowest site to a copy of it, less that site's energy. A structure counts as rearranged, and not as a site, if an atom of the slab has left its place, or if the adatom lies over 2 Å below where it would touch the slab from above (by covalent radii).", "energies_eV": {"barrier for hopping, in the easiest direction": {"r²SCAN+rVV10": 0.041, "PBEsol": 0.041, "RPBE": 0.037}, "adsorption energy": {"r²SCAN+rVV10": -3.391, "PBEsol": -3.519, "RPBE": -2.669}}, "agreement_between_methods": ["The barrier for hopping spans 0.004 eV among these 3 methods, or 10% of their mean size.", "The adsorption energy spans 0.850 eV among these 3 methods, or 27% of their mean size.", "They agree on the sign of each energy that more than one of them gives."], "rates_per_second": {"about": "At 25, 100, 250 and 400 °C, for crossing one copy of that saddle from the site that its barrier counts from, by transition-state theory with no tunnelling or recrossing. Every method takes r²SCAN+rVV10's prefactors, which treat the adatom alone, on a held slab, as a quantum harmonic oscillator. The prefactors haven't been checked against measurements, and an error of 0.1 eV in a barrier changes a rate 49-fold at 25 °C and 5.6-fold at 400 °C.", "hopping, in the easiest direction": {"prefactor": "7.5e11, 7.5e11, 7.5e11, 7.5e11 (from vibrations of 1.0, 1.0 and 3.1 THz at the site, and 1.3 and 3.1 THz across the saddle)", "note": "The barrier is under 3 kT from 25 °C in r²SCAN+rVV10, PBEsol and RPBE. The motion is then no longer by separate hops, and the rate is only a scale.", "r²SCAN+rVV10": "1.5e11, 2.1e11, 3.0e11, 3.7e11", "PBEsol": "1.5e11, 2.1e11, 3.0e11, 3.7e11", "RPBE": "1.8e11, 2.4e11, 3.3e11, 4.0e11", "fastest_over_slowest": "1.2, 1.1, 1.1, 1.1"}}, "routes_in_r²SCAN+rVV10": {"barrier for hopping, in the easiest direction": "Routes of this height span the whole plane. On the corrected potential one of them has 2 moves, of 1.4 and 1.5 Å, and advances by (2.5, 0.0) Å."}, "sites_and_saddles_in_r²SCAN+rVV10": {"lowest site": {"place": "an fcc hollow (above no atom of the second layer)", "nearest_neighbours_A": "3 Cu at 2.67", "height_over_the_clean_slab's_outermost_atom_A": 2.19, "most_displaced_atom_of_the_slab": "Cu, by 0.05 Å", "adatom's_Bader_charge_e": 0.4, "adatom's_Hirshfeld_moment_muB": 0.0, "change_in_the_work_function_eV": -0.52, "atoms_around_the_adatom_A": "Pb 0.00 0.00 0.00; Cu 0.00 1.49 -2.21; Cu -1.29 -0.75 -2.21; Cu 1.30 -0.76 -2.21; Cu -2.51 1.44 -2.16; Cu 2.51 1.44 -2.16; Cu 0.00 -2.90 -2.16"}, "saddle of the hop": {"energy_over_the_lowest_site_eV": 0.041, "place": "a bridge", "nearest_neighbours_A": "2 Cu at 2.61, 1 Cu at 2.95", "height_over_the_clean_slab's_outermost_atom_A": 2.19, "most_displaced_atom_of_the_slab": "Cu, by 0.08 Å", "adatom's_Bader_charge_e": 0.4, "adatom's_Hirshfeld_moment_muB": 0.0, "change_in_the_work_function_eV": -0.52, "adatom's_rough_share_of_the_motion_along_the_path": 0.98, "atoms_around_the_adatom_A": "Pb 0.00 0.00 0.00; Cu 0.54 -1.21 -2.25; Cu -0.77 1.08 -2.25; Cu 1.76 1.02 -2.14; Cu -1.98 -1.14 -2.14; Cu 3.04 -1.16 -2.18; Cu 0.51 3.21 -2.18; Cu -0.75 -3.34 -2.18; Cu -3.27 1.03 -2.18"}, "other site 1": {"energy_over_the_lowest_site_eV": 0.034, "place": "an hcp hollow (above an atom of the second layer)", "nearest_neighbours_A": "1 Cu at 2.66, 1 Cu at 2.67, 1 Cu at 2.68", "height_over_the_clean_slab's_outermost_atom_A": 2.2, "most_displaced_atom_of_the_slab": "Cu, by 0.04 Å", "adatom's_Bader_charge_e": 0.4, "adatom's_Hirshfeld_moment_muB": 0.0, "change_in_the_work_function_eV": -0.52, "atoms_around_the_adatom_A": "Pb 0.00 0.00 0.00; Cu 0.00 -1.46 -2.22; Cu 1.29 0.77 -2.21; Cu -1.29 0.77 -2.21; Cu 2.51 -1.42 -2.17; Cu -2.51 -1.42 -2.17; Cu 0.00 2.93 -2.17"}}, "clean_surface": {"work_function_eV": {"r²SCAN+rVV10": 4.93, "PBEsol": 4.93, "RPBE": 4.6}, "top_layer's_d_band_centre_from_the_Fermi_level_eV": {"r²SCAN+rVV10": {"Cu": -2.63}}}, "free_atom": {"moment_muB": {"r²SCAN+rVV10": 2.0, "PBEsol": 2.0, "RPBE": 2.0}, "has_fractional_occupations_in": ["PBEsol"]}, "run_times": ["r²SCAN+rVV10 relaxation of a bulk metal in the DFT code (1 atoms): 8 s on 8 vCPUs (AMD EPYC).", "r²SCAN+rVV10 relaxation of a clean slab (64 atoms): 268 s on 16 vCPUs (AMD EPYC).", "search for sites and paths on the learned potential PET-MAD-S v1.6.0 (65 atoms): 154 s on 8 vCPUs (Intel Xeon).", "r²SCAN+rVV10 single points that steer the search in the DFT code, 3 runs (65 atoms): 9 to 19 s each on one H100.", "search for sites and paths on the learned potential PET-MAD-S v1.6.0, corrected to the DFT points so far, 3 runs (65 atoms): 82 to 373 s each on 8 vCPUs (AMD EPYC, Intel Xeon).", "r²SCAN+rVV10 points that settle a minimum, and its search for lower states, in the DFT code, 2 runs (65 atoms): 38 to 71 s each on one H100.", "r²SCAN+rVV10 points that settle a saddle, and its search for lower states, in the DFT code (65 atoms): 65 s on one H100.", "r²SCAN+rVV10 single point of a clean slab, with the search for lower states, in the DFT code (64 atoms): 239 s on 16 vCPUs (AMD EPYC).", "r²SCAN+rVV10 states of a free atom in the DFT code (1 atoms): 122 s on 8 vCPUs (AMD EPYC).", "r²SCAN+rVV10 single points for the adatom's vibrations in the DFT code, 2 runs (65 atoms): 23 to 25 s each on one H100.", "PBEsol relaxation of a bulk metal in the DFT code (1 atoms): 7 s on 8 vCPUs (AMD EPYC).", "PBEsol relaxation of a clean slab, 2 runs (64 atoms): 11 to 136 s each on 16 vCPUs (AMD EPYC).", "PBEsol single point of a clean slab, with the search for lower states, in the DFT code (64 atoms): 141 s on 16 vCPUs (AMD EPYC).", "PBEsol states of a free atom in the DFT code (1 atoms): 67 s on 8 vCPUs (AMD EPYC).", "PBEsol points that settle a minimum, and its search for lower states, in the DFT code, 2 runs (65 atoms): 22 to 27 s each on one H100.", "PBEsol points that settle a saddle, and its search for lower states, in the DFT code (65 atoms): 42 s on one H100.", "RPBE relaxation of a bulk metal in the DFT code (1 atoms): 6 s on 8 vCPUs (AMD EPYC).", "RPBE relaxation of a clean slab, 2 runs (64 atoms): 14 to 157 s each on 16 vCPUs (AMD EPYC).", "RPBE single point of a clean slab, with the search for lower states, in the DFT code (64 atoms): 157 s on 16 vCPUs (AMD EPYC).", "RPBE states of a free atom in the DFT code (1 atoms): 34 s on 8 vCPUs (AMD EPYC).", "RPBE points that settle a minimum, and its search for lower states, in the DFT code, 2 runs (65 atoms): 31 to 41 s each on one H100.", "RPBE points that settle a saddle, and its search for lower states, in the DFT code (65 atoms): 35 s on one H100."]}